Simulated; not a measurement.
{"formula": "In12Sn3Bi", "space_group": "P4/mmm", "property": "plasma frequency and Fermi velocity", "method": {"name": "r²SCAN", "program": "The DFT code and BoltzTraP2 26.3.1", "known_error": "In our tests on 28 metals, its plasma frequencies missed the measured ones by 13% in the median and were mostly too high, most of all in the magnets Fe and FeSn, at 1.7 and 2.6 times the measured."}, "notes": ["BoltzTraP2 interpolated the bands from 6045 irreducible k-points. The sums over the Fermi surface are at 300 K, without spin–orbit coupling. The plasma frequency is Drude's, unscreened. All electrons are taken to have one mean free path λ, which isn't calculated. Correlations that make electrons heavier are left out.", "The remaining notes are on the crystal's structure and ground state.", "r²SCAN puts grey tin, the reference for Sn, about 0.1 eV per atom too far below white tin, the metal (against the real difference in Mehl et al., arXiv:2010.07168). So a metal's formation energy can be about 0.1 eV too high for each Sn atom, as our fit to measured intermetallics also finds, with a wide scatter. That changes its energy above the hull only where elemental Sn is a competing phase."], "caution": "The crystal's structure or ground state is in some doubt; see the notes after the results.", "structure": {"cell": {"a": 4.465, "c": 21.815}, "sites": [["In", "1a", 0, 0, 0], ["In", "1b", 0, 0, 0.5], ["In", "2g", 0, 0, 0.2381], ["In", "4i", 0, 0.5, 0.1221], ["In", "4i", 0, 0.5, 0.37], ["Sn", "1c", 0.5, 0.5, 0], ["Sn", "2h", 0.5, 0.5, 0.2545], ["Bi", "1d", 0.5, 0.5, 0.5]], "relaxed_in": "r²SCAN", "starting_structure": "a calculated one from the Alexandria database"}, "values": {"plasma_frequency_eV": 7.82, "rms_fermi_velocity_1e5_m_per_s": 11.9, "resistivity_times_mean_free_path_1e-16_ohm_m2": 10.0, "lowest_plasma_frequency_eV": 6.25, "highest_plasma_frequency_eV": 8.5, "resistivity_times_mean_free_path_along_best_axis_1e-16_ohm_m2": 8.66, "resistivity_times_mean_free_path_along_worst_axis_1e-16_ohm_m2": 14.8}, "ground_state": {"method": "r²SCAN", "program": "dft", "energy_above_hull_meV_per_atom": 80, "magnetic_order": "none"}, "notes_on_the_results": {"notes": ["The plasma frequency is 8.50 eV in the ab plane and 6.25 along c, with a root mean square of 7.82. On their own k-mesh, these sums have 0.45 states per eV and atom at the Fermi level.", "The resistivity times λ is 8.66 × 10⁻¹⁶ Ω m² in the ab plane and 14.8 along c, with a harmonic mean of 10.0.", "The remaining notes are on the crystal's structure and ground state.", "The crystal's relaxation moved far from the starting structure."]}, "run_times": {"this_property": ["r²SCAN single point with band energies, 18 runs (16 atoms, 98 k-points): from 11 s (bands at 40 k-points) to 2.6 min (bands at 1,138 k-points) on 16 vCPUs, summing to 23 min.", "BoltzTraP2, band interpolation and Boltzmann transport, 6 runs (16 atoms): from 9 s (14 bands, 40 irreducible k-points) to 49 s (15 bands, 2,277 irreducible k-points) on 4 vCPUs (AMD EPYC), summing to 1.9 min.", "BoltzTraP2, band interpolation and Boltzmann transport (16 atoms, 15 bands, 6,045 irreducible k-points): 3.2 min on 32 vCPUs (Intel Xeon).", "Together these used 7.9 vCPU-hours."]}}